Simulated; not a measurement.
{"formula": "Sr4SbAs", "space_group": "P4/mmm", "property": "band gap", "method": {"name": "HSE06, without phonons or spin–orbit coupling, but for the values that name the coupling", "program": "dft", "known_error": "In our tests HSE06 closed several narrow gaps, of up to 0.3 eV, and an optical one of 0.75 eV. A zero can also be false where the real crystal has a lower symmetry."}, "structure": {"cell": {"a": 5.354, "c": 7.625}, "sites": [["Sr", "4i", 0, 0.5, 0.2632], ["Sb", "1a", 0, 0, 0], ["As", "1d", 0.5, 0.5, 0.5]], "relaxed_in": "r²SCAN+rVV10", "starting_structure": "a calculated one from the Alexandria database"}, "values": {"band_gap_eV": 0.0, "band_gap_with_spin_orbit_eV": 0.0}, "ground_state": {"method": "r²SCAN+rVV10", "program": "dft", "energy_above_hull_meV_per_atom": 107, "band_gap_eV": 0.0, "band_gap_with_spin_orbit_eV": 0.0, "magnetic_order": "none"}, "notes_on_the_results": {"notes": ["When HSE06 is made self-consistent with spin–orbit coupling, there is still no gap."]}, "run_times": {"this_property": ["HSE06 single point with band energies (6 atoms, 64 k-points, bands at 1 k-point): 8 s on 16 vCPUs (AMD EPYC).", "r²SCAN+SOC single point with band energies (6 atoms, 108 k-points, with a search for the band edges over many further k-points): 6 s on 16 vCPUs (AMD EPYC).", "HSE06+SOC single point (6 atoms, 64 k-points): 70 s on 16 vCPUs (AMD EPYC).", "r²SCAN single point, 2 runs (6 atoms): 5 s (36 k-points) and 9 s (392 k-points) on 4 vCPUs (AMD EPYC).", "r²SCAN single point with band energies (6 atoms, 216 k-points, bands at 100 k-points): 19 s on 4 vCPUs (AMD EPYC).", "Together these used 25 vCPU-minutes."]}}